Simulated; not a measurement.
{"formula": "LaSn3", "space_group": "Pm-3m", "property": "optical response and colour of a metal", "method": {"name": "r²SCAN", "program": "dft", "known_error": "In our tests on 21 metals, its reflectance near 633 nm missed the measured one by 4 percentage points in the median, but by 19 to 28 in copper, TiN and AuAl₂, and in an earlier test by 38 in VN."}, "notes": ["The spectrum is that of independent particles, without local fields or spin–orbit coupling. The free electrons' damping isn't calculated, but taken as 0.1 eV. The transitions between bands are smeared by 0.1 eV, and their lifetimes, which would smooth peaks and dips, are left out.", "A reflectance is a flat surface's at normal incidence, and the colour is that of its mirror reflection in daylight. They and ε are means over polarisations. The film is free-standing and has that mean ε, and the sunlight is AM1.5G. The sphere is far smaller than the wavelength, and a value for a range is a mean over photon energy.", "r²SCAN misplaces the f levels of La, so the transitions from or to them are unreliable.", "The lowest plasmon is taken as the first energy at which ε₁ rises through zero with an ε₂ under 2, or under 5 if that zero is sharp. The strongest peak of energy loss can lie far higher. Over 8 eV ε₁ often grazes zero, so the plasmon can be many eV wide, and another zero could have counted. Its energy hasn't been tested against measurement.", "The remaining notes are on the crystal's structure and ground state.", "r²SCAN puts grey tin, the reference for Sn, about 0.1 eV per atom too far below white tin, the metal (against the real difference in Mehl et al., arXiv:2010.07168). So a metal's formation energy can be about 0.1 eV too high for each Sn atom, as our fit to measured intermetallics also finds, with a wide scatter. That changes its energy above the hull only where elemental Sn is a competing phase."], "values": {"unscreened_plasma_energy_of_free_electrons_eV": 7.14, "lowest_plasmon_eV": 13.57, "interband_onset_eV": null, "reflectance_percent": {"450 nm": 67, "550 nm": 71, "633 nm": 70, "650 nm": 70}, "permittivity_at_633_nm": {"ε1": -15, "ε2": 24}, "interband_ε2": {"0.5 eV": 77, "0.75 eV": 36, "1 eV": 44, "1.25 eV": 37, "1.5 eV": 29, "2 eV": 23, "3 eV": 12, "5 eV": 6.1}, "plasmonic_quality_−ε1/ε2_at_633_nm": 0.64, "colour_CIELAB": {"L*": 87, "a*": -1, "b*": 3, "C*": 3}, "sunlight_absorbed_by_an_opaque_piece_percent": 25, "daylight_through_a_10_nm_film_percent": 19, "absorption_of_a_small_sphere_in_water_um2_per_um3": {"400 to 700 nm": 13, "700 to 1350 nm": 3.0}, "mean_interband_ε2_from_800_to_2500_nm": 41}, "structure": {"cell": {"a": 4.801}, "sites": [["La", "1a", 0, 0, 0], ["Sn", "3c", 0, 0.5, 0.5]], "relaxed_in": "r²SCAN", "starting_structure": "a measured one from the Crystallography Open Database"}, "ground_state": {"method": "r²SCAN", "program": "dft", "energy_above_hull_meV_per_atom": 3, "magnetic_order": "none"}, "notes_on_the_results": {"notes": ["With the transitions between bands, the lowest plasmon lies at 13.57 eV, where the mean ε₁ rises through zero and ε₂, with the free electrons' part, is 0.22.", "The mean ε₂ of the transitions between bands is already over 1 at 0.3 eV, the lowest energy that is looked at, so no onset is given. A clear window, in which it stays under 1 just above the plasmon, is looked for only where the plasmon lies under 5 eV.", "The absorption of a small sphere of it in water has no strong, clear peak between 0.5 and 5 eV, but rises to 88 μm² per μm³ by 5 eV. The sphere's plasmon needs ε₁ near −3.5 and a small ε₂."]}, "run_times": {"this_property": ["r²SCAN single point with independent-particle optics (4 atoms, 9×9×9 k-mesh, 43 empty bands): 2.0 min on 4 vCPUs (AMD EPYC)."]}}